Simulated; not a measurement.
{"formula": "Ag2In", "space_group": "I4/mmm", "property": "optical response and colour of a metal", "method": {"name": "r²SCAN", "program": "dft", "known_error": "In our tests on 21 metals, its reflectance near 633 nm missed the measured one by 4 percentage points in the median, but by 19 to 28 in copper, TiN and AuAl₂, and in an earlier test by 38 in VN."}, "notes": ["The spectrum is that of independent particles, without local fields or spin–orbit coupling. The free electrons' damping isn't calculated, but taken as 0.1 eV. The transitions between bands are smeared by 0.1 eV, and their lifetimes, which would smooth peaks and dips, are left out.", "A reflectance is a flat surface's at normal incidence, and the colour is that of its mirror reflection in daylight. They and ε are means over polarisations. The film is free-standing and has that mean ε, and the sunlight is AM1.5G. The sphere is far smaller than the wavelength, and a value for a range is a mean over photon energy. The dip is the lowest clear local minimum from 390 to 750 nm, and its place is only rough.", "r²SCAN puts the filled d bands of Ag too high, so any transitions from them begin too low, in a true metal by some tenths of an eV.", "The lowest plasmon is taken as the first energy at which ε₁ rises through zero with an ε₂ under 2, or under 5 if that zero is sharp. The strongest peak of energy loss can lie far higher. Over 8 eV ε₁ often grazes zero, so the plasmon can be many eV wide, and another zero could have counted. Its energy hasn't been tested against measurement."], "caution": "The crystal's structure or ground state is in some doubt; see the notes after the results.", "values": {"unscreened_plasma_energy_of_free_electrons_eV": 8.34, "least_unscreened_plasma_energy_over_polarisations_eV": 7.87, "polarisation_of_plasmon_and_onset": "none, as they are those of the mean ε", "lowest_plasmon_eV": 9.35, "interband_onset_eV": null, "reflectance_percent": {"450 nm": 68, "550 nm": 68, "633 nm": 70, "650 nm": 71}, "permittivity_at_633_nm": {"ε1": -13, "ε2": 12}, "dip_in_reflectance": {"wavelength_nm": 430, "reflectance_percent": 68}, "interband_ε2": {"0.5 eV": 37, "0.75 eV": 28, "1 eV": 20, "1.25 eV": 19, "1.5 eV": 18, "2 eV": 12, "3 eV": 9.7, "5 eV": 2.6}, "plasmonic_quality_−ε1/ε2_at_633_nm": 1.1, "colour_CIELAB": {"L*": 86, "a*": 1, "b*": 0, "C*": 1}, "sunlight_absorbed_by_an_opaque_piece_percent": 21, "daylight_through_a_10_nm_film_percent": 27, "width_of_hyperbolic_range_eV": 0.0, "absorption_of_a_small_sphere_in_water_um2_per_um3": {"400 to 700 nm": 15, "700 to 1350 nm": 2.5}, "mean_interband_ε2_from_800_to_2500_nm": 24}, "structure": {"cell": {"a": 3.527, "c": 9.196}, "sites": [["Ag", "4e", 0, 0, 0.3286], ["In", "2a", 0, 0, 0]], "relaxed_in": "r²SCAN", "starting_structure": "a calculated one from the Alexandria database"}, "ground_state": {"method": "r²SCAN", "program": "dft", "energy_above_hull_meV_per_atom": 29, "magnetic_order": "none"}, "notes_on_the_results": {"notes": ["The free electrons' plasma energy is 8.34 eV (8.6 across c and 7.9 along c). With the transitions between bands, the lowest plasmon lies at 9.35 eV, where the mean ε₁ rises through zero and ε₂, with the free electrons' part, is 1.7.", "Up to 8 eV, the mean ε₂ of the transitions between bands has a local peak of 13 at 2.2 eV. It is already over 1 at 0.3 eV, the lowest energy that is looked at, so no onset is given. A clear window, in which it stays under 1 just above the plasmon, is looked for only where the plasmon lies under 5 eV.", "At 633 nm, by axis, ε is −18 + 12i across c and −3.2 + 13i along c. Depending on the polarisation, it reflects 78% across c and 52% along c, a contrast of 27 points by the unrounded values.", "Between 0.5 and 5 eV, a small sphere of it in water absorbs with its most prominent peak at 4.60 eV, where its cross-section for each volume is 173 μm² per μm³ and ε is −3.0 + 2.5i for the polarisation that absorbs most. The sphere's plasmon needs ε₁ near −3.5 and a small ε₂.", "The remaining notes are on the crystal's structure and ground state.", "Another structure of this formula, one built by analogy with a form of Ag₂Al, in space group Cmcm, lies 21 meV per atom below the crystal."]}, "run_times": {"this_property": ["r²SCAN single point with independent-particle optics (3 atoms, 972 k-points, 486-point k-mesh for the optics, 44 bands, k·p interpolation between the k-points): 26 s on 4 vCPUs (Intel Xeon)."]}}